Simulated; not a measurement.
{"formula": "Rb2MnSc2S6", "space_group": "C2/m", "property": "electric field gradients and quadrupole couplings", "method": {"name": "r²SCAN", "program": "dft", "known_error": "In our tests on 74 crystals, none a known magnet or with a U, 83 quadrupole couplings lay typically 10% from the measured ones, but small ones can be far off, and in four salts with nearly degenerate d orbitals Fe's Mössbauer splittings were mostly 1.6 to 3 times too large."}, "notes": ["The gradients are for atoms at rest. Vzz is the tensor's principal value of largest size. A coupling is the size of eQVzz/h, for the isotope's tabulated quadrupole moment Q (Stone, IAEA, INDC(NDS)-0833, 2021). A site's number counts its element's sites in the structure's order.", "The gradients are those of the magnetic state, whose order, uneven filling of the orbitals or slight distortion can give a site a gradient or an asymmetry that the structure's symmetry forbids. Where it makes a site's atoms differ, the largest is given. An NQR line leaves out the hyperfine field of that order, which would split it.", "The remaining notes are on the crystal's structure and ground state.", "r²SCAN can choose the wrong magnetic order, or give one to a crystal that really has none."], "caution": "The crystal's structure or ground state is in some doubt; see the notes after the results.", "structure": {"cell": {"a": 6.38, "b": 10.976, "c": 8.09, "beta": 106.16}, "sites": [["Rb", "4g", 0, 0.1718, 0], ["Mn", "2c", 0, 0, 0.5], ["Sc", "4h", 0, 0.3327, 0.5], ["S", "4i", 0.2497, 0, 0.3255], ["S", "8j", 0.2189, 0.155, 0.6762]], "relaxed_in": "r²SCAN", "starting_structure": "a calculated one from the Alexandria database"}, "values": {"sites": {"Rb": {"Vzz_1e21_V_per_m2": -8.25, "asymmetry": 0.17, "isotope": "87Rb", "quadrupole_coupling_size_MHz": 26.6, "highest_NQR_line_MHz": 13.4}, "Mn": {"Vzz_1e21_V_per_m2": -0.51, "asymmetry": 0.77, "isotope": "55Mn", "quadrupole_coupling_size_MHz": 4.1, "highest_NQR_line_MHz": 1.13}, "Sc": {"Vzz_1e21_V_per_m2": 0.88, "asymmetry": 0.16, "Vzz_axis": "at 62° to its shortest bond (to S)", "isotope": "45Sc", "quadrupole_coupling_size_MHz": 4.69, "highest_NQR_line_MHz": 1.0}, "S1": {"Vzz_1e21_V_per_m2": 8.86, "asymmetry": 0.09, "isotope": "33S", "quadrupole_coupling_size_MHz": 14.9, "highest_NQR_line_MHz": 7.44}, "S2": {"Vzz_1e21_V_per_m2": 8.67, "asymmetry": 0.09, "isotope": "33S", "quadrupole_coupling_size_MHz": 14.6, "highest_NQR_line_MHz": 7.29}}}, "ground_state": {"method": "r²SCAN", "program": "dft", "energy_above_hull_meV_per_atom": 31, "magnetic_order": "ferromagnetic", "kind_of_order_is_decided_in_this_method": false}, "notes_on_the_results": {"notes": ["The remaining notes are on the crystal's structure and ground state.", "The magnetic order is undecided, since the lowest states are too close to rank with confidence.", "Without a U, the gap in r²SCAN of a compound with moments on an open d shell can be several times too narrow."]}, "run_times": {"this_property": ["r²SCAN single point with electric field gradients (11 atoms, 192 k-points, spin-polarised): 25 s on 16 vCPUs (Intel Xeon)."]}}